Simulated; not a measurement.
{"formula": "Cu2BeGeS4", "space_group": "I-42m", "property": "surface energy and band edges", "of": {"face": "(1 0 1)", "termination": "half a plane of Be, with S at 0.55 Å beneath it as cut"}, "method": {"name": "r²SCAN on a slab, with HSE06 for the band edges that are marked so", "program": "dft", "known_error": "In our tests on ten faces, ionisation energies were on average 0.4 eV off in HSE06 and 0.8 in r²SCAN, and up to 1.1 and 1.7 too low (MgO), and seven faces' affinities 0.3 and 0.4 eV off on average, and up to 0.9 and 1.2; the surface energy is untested."}, "notes": ["The cut leaves half of one plane on each side, and a face that ends in a whole plane can have very different values.", "The cut breaks 6.7 Be–S (2.14 Å) and 6.7 Cu–S (2.27 Å) bonds per nm², for the two new faces together.", "The slab is bare and stoichiometric. A learned potential (PET-OMat) chose its cut and starting positions, from which r²SCAN relaxed it, with its middle held. A reconstruction may have been missed.", "The remaining notes are on the crystal's structure and ground state.", "r²SCAN puts Cu's and Ag's filled d levels too high, so such a compound's gap is typically 0.6 to 1.1 eV too narrow, and can close."], "caution": "Some of these results are doubtful; see the notes after them.", "structure": {"cell": {"a": 5.072, "c": 10.663}, "sites": [["Cu", "4d", 0, 0.5, 0.25], ["Be", "2a", 0, 0, 0], ["Ge", "2b", 0, 0, 0.5], ["S", "8i", 0.2398, 0.2398, 0.1198]], "relaxed_in": "r²SCAN", "starting_structure": "a calculated one, made by putting other elements into a structure from the Materials Project or the Crystallography Open Database and relaxing it with the learned potential PET-OMat", "slab": {"atoms": 80, "thickness_A": 22.9, "surface_cell": {"a": 5.07, "b": 11.81, "gamma": 90.0}}}, "values": {"surface_energy_J_per_m2": 0.74, "ionisation_energy_eV": 5.55, "electron_affinity_eV": 4.85, "ionisation_energy_hse06_eV": 6.2, "electron_affinity_hse06_eV": 4.67, "gap_at_face_eV": 0.69, "tensile_surface_stress_averaged_over_directions_N_per_m": -1.0, "outer_atoms_move_out_from_slab_middle_A": {"Be": -1.9}}, "ground_state": {"method": "r²SCAN", "program": "dft", "energy_above_hull_meV_per_atom": 26, "magnetic_order": "none"}, "notes_on_the_results": {"notes": ["Relaxing forms new Be–S bonds of 2.22 Å in place of severed ones.", "It moves Be atoms by up to 2.0 Å, so the values are of a face that has rearranged, and may no longer end as it was cut."]}, "run_times": {"this_property": ["The learned potential PET-OMat, first guess at the structure, which DFT may not use (8 atoms): 12 s on 4 vCPUs (AMD EPYC).", "The learned potential PET-OMat, screening and relaxations of candidate slabs, 5 runs (at most 128 atoms): from 53 s (1 face) to 4.9 min (13 faces) on 16 vCPUs (AMD EPYC), summing to 10 min.", "r²SCAN single point, 12 runs (cell with vacuum): from 20 s (32 atoms, 36 k-points) to 5.2 min (80 atoms, 64 k-points) on 16 vCPUs (AMD EPYC), summing to 19 min.", "r²SCAN single point, 10 runs: from 18 s (8 atoms, 250 k-points) to 3.9 min (8 atoms, 2,496 k-points) on 4 vCPUs, summing to 9.8 min.", "r²SCAN relaxation in a fixed cell, 4 runs (cell with vacuum): from 11 s (24 atoms, 25 k-points, 5 steps) to 1.9 min (80 atoms, 10 k-points, 5 steps) on 16 vCPUs (AMD EPYC), summing to 3.2 min.", "r²SCAN single point with band energies, 2 runs (cell with vacuum): 51 s (32 atoms, 36 k-points, bands at 28 k-points) and 3.4 min (80 atoms, 18 k-points, bands at 18 k-points) on 16 vCPUs (AMD EPYC).", "r²SCAN single point with band energies (8 atoms, 147 k-points, bands at 1 k-point): 10 s on 4 vCPUs (AMD EPYC).", "HSE06 single point with band energies (8 atoms, 147 k-points, bands at 1 k-point): 34 s on 16 vCPUs (AMD EPYC).", "HSE06 single point, 2 runs (cell with vacuum): 6.0 min (24 atoms, 16 k-points) and 3.9 h (48 atoms, 8 k-points) on 16 vCPUs (AMD EPYC).", "Together these used 74 vCPU-hours.", "These runs were for 6 cuts of its faces together."]}}